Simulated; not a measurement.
{"material": "amorphous SiO₂/largely crystalline HfO₂ with an oxide layer of 75% Nb and 25% B", "family": "dipole layers between amorphous silica and largely crystalline hafnia", "design": {"dopant": "Nb", "codopant": "B", "share": 25}, "added_cations_1e14_per_cm2": {"B": 1.81, "Nb": 5.44}, "method": "Learned potentials made this structure. NEP89 quenched the two films, and PET-MAD relaxed them, and then, with every mass set to 25 u, melted the middle of the stack at 5000 K, held it at 3200 K for 4.5 ps, cooled it to 1400 K in 9 ps and then to 100 K, and relaxed it. r²SCAN at 500 eV (PAW, Γ point, dipole correction) then relaxed it for up to 12 steps, towards 0.12 eV/Å. Atoms tagged 0 stayed where the potentials put them, and those tagged 2 moved as one body. The undoped stacks' and crystalline oxides' values were calculated beforehand in the DFT code, with the same PAW files. A threshold shift is the vacuum step of a blank, which is the same stack with a layer of HfO₂, less this stack's.", "check_against_measurements": "This method missed its check: for six elements, differences between mean shifts were 0.32 V off, where 0.25 was allowed and predicting no change gives 0.44. That supports a large change's direction, and not its size. The other quantities are unchecked. No measured shift was compared for B. No measured shift was compared for Nb.", "limits": "There is no silicon channel, gate metal or fixed charge, and the layer was put at the interface by hand. The potentials have no explicit long-range electrostatics. PET-MAD's energies favour large dipoles more than r²SCAN's do, so it probably exaggerates differences between layers. The slab's free faces can set its gap. The melt's height is fixed by an assumed volume for each oxide, which the added thickness mostly repeats.", "note": "This is one small glass. Its step scatters from glass to glass by 0.6 to 1.2 V, depending on the layer, so only the mean of many is a prediction. A state's shares are as the DFT code divides it among the atoms, and another division would give other shares.", "zero_of_the_shifts": "The blank only adds HfO₂ to HfO₂, which should shift nothing, yet its vacuum step lies 0.26 ± 0.05 V from that of the stack with no layer, for an unknown cause. So the zero of these shifts is unsure by about that much, and those from the blank were mostly more negative than the measured ones. This layer's mean shift is negative from the blank and positive from the stack with no layer, so the calculation doesn't show which way it moves a threshold.", "threshold_shift_of_all_cells_V": {"mean": -0.247, "standard_error": 0.063, "cells": 122, "mean_from_the_stack_with_no_layer": 0.011}, "r2SCAN": {"vacuum_step_hafnia_less_silica_eV": -1.787, "slab_gap_eV": 2.873, "highest_filled_state_shares": {"O": 0.96, "Si": 0.02, "Hf": 0.01, "Nb": 0.01, "B": 0.0}, "lowest_empty_state_shares": {"O": 0.31, "Si": 0.0, "Hf": 0.03, "Nb": 0.67, "B": 0.0}, "threshold_shift_V": 0.107, "largest_force_left_eV_per_angstrom": 0.208, "dopants": {"B": {"effective_coordination_number": 2.97, "oxygen_bond_angstrom": 1.365, "share_of_its_oxygens_on_Si": 0.33, "share_of_its_oxygens_on_Hf": 0.5}, "Nb": {"effective_coordination_number": 4.81, "oxygen_bond_angstrom": 1.935, "share_of_its_oxygens_on_Si": 0.08, "share_of_its_oxygens_on_Hf": 0.76}}, "Si_O_Si_bridges": 43, "oxygens_on_one_Si": 10, "O_O_bonds": 0}, "structure_from_the_learned_potentials": {"cell_angstrom": [10.5, 10.5, 30.0], "elements": "O O Si O O Si O Si Si O O O Si O O O O O O O O O O Si O O O O O Si Si O Si Si O O O O Si O O O O Si Si O Si Si Si O O Si Si O Si O O O Si O O O Si O Si O O Si O O O Si O O Hf O O O Hf O Hf O O O O O O Hf O O Hf O O O O O Hf O Hf O Hf O Hf O Hf Hf O Hf Hf Hf O Hf O O Hf O O Hf O Hf O Hf O O O O O O O O Hf Hf O Hf O O O O Hf O Hf O O O O O O Nb O O Nb O O O Nb O Nb O O O O B Nb O O O O B O Nb", "tags": "10111001000001111011110001100110010111100010001010000010110100100001101012122121121112211211112112221122221222212121212211221221111211122221121211111111111111111111111111", "positions_angstrom": [[7.105, 6.585, 11.569], [4.267, 9.809, 9.022], [2.074, 1.37, 11.933], [3.77, 9.353, 14.569], [0.588, 1.975, 11.721], [1.011, 0.326, 6.975], [6.202, 9.382, 7.102], [6.78, 2.133, 13.127], [4.406, 6.244, 7.444], [1.91, 1.123, 5.873], [3.037, 5.492, 7.834], [6.726, 3.792, 5.414], [10.164, 8.204, 6.862], [1.169, 6.476, 10.108], [8.087, 2.439, 18.617], [2.075, 10.31, 12.596], [9.205, 3.898, 11.292], [7.624, 4.59, 7.832], [2.342, 9.002, 10.444], [6.452, 6.063, 15.394], [2.857, 2.286, 13.012], [2.762, 1.073, 10.478], [8.337, 10.475, 8.092], [10.288, 6.881, 9.404], [7.386, 8.302, 9.141], [1.997, 4.017, 9.606], [7.205, 9.17, 11.64], [5.408, 3.419, 7.696], [9.9, 5.67, 8.398], [2.99, 9.062, 11.911], [5.981, 9.709, 12.59], [10.489, 1.35, 7.68], [3.357, 1.663, 6.4], [1.899, 5.188, 10.734], [8.288, 2.269, 6.76], [1.046, 4.591, 11.953], [3.292, 5.647, 11.405], [2.625, 5.701, 14.08], [7.695, 7.844, 10.728], [9.252, 4.658, 5.91], [2.946, 2.609, 7.681], [0.332, 9.541, 6.249], [4.567, 9.348, 11.85], [2.288, 4.052, 8.009], [7.985, 3.82, 6.442], [8.599, 2.178, 9.396], [8.03, 2.994, 10.638], [4.647, 9.438, 7.481], [2.797, 10.241, 9.517], [0.233, 6.815, 6.227], [1.908, 10.267, 8.199], [6.268, 4.406, 8.685], [8.918, 1.454, 7.999], [4.84, 5.424, 6.078], [9.742, 4.387, 14.936], [10.433, 8.205, 8.476], [2.596, 7.785, 12.767], [6.699, 3.824, 10.132], [7.622, 9.087, 7.756], [9.266, 7.374, 10.573], [4.16, 0.255, 6.628], [5.475, 5.844, 8.652], [10.482, 3.428, 12.204], [4.175, 7.852, 7.234], [10.364, 5.351, 6.866], [8.543, 8.26, 6.703], [1.026, 4.237, 7.008], [3.432, 6.342, 12.888], [6.072, 9.016, 14.088], [4.233, 2.712, 5.484], [7.708, 1.947, 11.809], [5.255, 3.833, 6.099], [5.424, 9.614, 18.848], [6.577, 0.648, 24.526], [9.321, 0.777, 19.193], [6.58, 4.147, 24.536], [1.326, 0.646, 24.526], [3.333, 4.305, 17.65], [2.621, 9.388, 24.157], [1.414, 9.076, 16.527], [6.655, 6.042, 20.474], [9.347, 2.395, 22.767], [0.165, 0.651, 20.874], [3.104, 6.743, 19.569], [7.892, 0.77, 20.664], [9.018, 7.647, 24.578], [6.625, 5.894, 22.574], [6.88, 2.555, 20.42], [2.693, 0.557, 20.873], [6.622, 9.397, 22.569], [1.511, 5.895, 20.371], [2.947, 9.442, 18.99], [7.907, 7.539, 20.482], [5.346, 0.53, 20.965], [6.626, 2.404, 22.572], [5.18, 8.822, 16.316], [9.541, 4.195, 19.035], [1.374, 5.892, 22.574], [2.624, 2.391, 24.16], [6.578, 7.649, 24.527], [6.824, 9.238, 20.483], [0.202, 4.103, 20.916], [7.873, 9.394, 24.152], [4.094, 9.39, 22.767], [10.46, 0.645, 23.052], [7.874, 2.393, 24.156], [5.431, 4.079, 20.963], [7.874, 5.894, 24.159], [2.622, 5.889, 24.161], [10.459, 7.644, 23.053], [3.767, 7.641, 24.584], [1.877, 9.829, 14.73], [3.772, 4.14, 24.586], [10.288, 9.875, 14.8], [5.208, 7.642, 23.056], [5.424, 7.666, 20.919], [4.096, 5.892, 22.773], [4.044, 7.779, 18.173], [1.325, 7.641, 24.529], [10.462, 4.145, 23.057], [0.131, 2.43, 18.984], [6.767, 5.602, 13.317], [9.018, 0.642, 24.577], [9.345, 9.396, 22.761], [2.084, 1.196, 14.993], [3.766, 0.636, 24.579], [1.376, 2.401, 22.573], [6.262, 3.67, 13.12], [5.605, 5.105, 18.773], [5.354, 2.2, 19.075], [2.395, 5.132, 15.898], [5.213, 4.144, 23.06], [6.733, 0.501, 16.713], [1.508, 2.389, 20.463], [6.177, 7.324, 18.023], [4.098, 2.394, 22.773], [1.372, 9.392, 22.57], [9.022, 4.143, 24.58], [5.208, 0.642, 23.054], [0.599, 7.673, 20.872], [1.331, 9.458, 20.322], [1.329, 4.144, 24.534], [8.354, 5.448, 17.794], [9.346, 5.894, 22.77], [2.959, 3.345, 15.187], [4.973, 6.464, 13.222], [10.261, 3.32, 13.795], [10.073, 9.547, 16.588], [9.358, 0.754, 17.03], [7.986, 4.34, 20.387], [6.679, 5.539, 17.105], [5.845, 0.808, 12.931], [2.967, 2.032, 18.962], [9.195, 3.403, 16.173], [4.142, 3.804, 19.146], [8.451, 8.486, 16.453], [4.079, 0.527, 19.545], [0.435, 5.167, 15.691], [7.956, 9.639, 18.785], [3.307, 6.776, 16.731], [8.607, 5.253, 14.197], [2.646, 2.318, 14.417], [6.888, 9.23, 17.24], [0.111, 9.718, 18.734], [2.742, 4.093, 20.446], [6.502, 3.573, 16.681], [0.459, 5.525, 18.772], [5.003, 9.04, 14.963], [7.545, 1.934, 14.569], [7.736, 2.212, 16.425]]}, "structure_after_r2SCAN": {"cell_angstrom": [10.5, 10.5, 30.0], "elements": "O O Si O O Si O Si Si O O O Si O O O O O O O O O O Si O O O O O Si Si O Si Si O O O O Si O O O O Si Si O Si Si Si O O Si Si O Si O O O Si O O O Si O Si O O Si O O O Si O O Hf O O O Hf O Hf O O O O O O Hf O O Hf O O O O O Hf O Hf O Hf O Hf O Hf Hf O Hf Hf Hf O Hf O O Hf O O Hf O Hf O Hf O O O O O O O O Hf Hf O Hf O O O O Hf O Hf O O O O O O Nb O O Nb O O O Nb O Nb O O O O B Nb O O O O B O Nb", "tags": "10111001000001111011110001100110010111100010001010000010110100100001101012122121121112211211112112221122221222212121212211221221111211122221121211111111111111111111111111", "positions_angstrom": [[7.048, 6.528, 11.561], [4.267, 9.809, 9.022], [1.935, 1.206, 11.893], [3.739, 9.368, 14.551], [0.459, 1.829, 11.68], [1.011, 0.326, 6.975], [6.202, 9.382, 7.102], [6.551, 1.985, 12.99], [4.406, 6.244, 7.444], [1.91, 1.123, 5.873], [3.037, 5.492, 7.834], [6.726, 3.792, 5.414], [10.164, 8.204, 6.862], [1.101, 6.405, 10.194], [7.631, 1.779, 18.488], [1.926, 10.136, 12.505], [9.094, 3.814, 11.358], [7.624, 4.59, 7.832], [2.279, 8.864, 10.347], [6.235, 5.567, 15.359], [2.724, 2.078, 12.988], [2.697, 0.964, 10.479], [8.337, 10.475, 8.092], [10.288, 6.881, 9.404], [7.386, 8.302, 9.141], [1.965, 3.988, 9.603], [7.123, 9.129, 11.536], [5.408, 3.419, 7.696], [9.9, 5.67, 8.398], [2.859, 8.901, 11.839], [5.845, 9.61, 12.414], [10.489, 1.35, 7.68], [3.357, 1.663, 6.4], [1.791, 5.079, 10.793], [8.288, 2.269, 6.76], [0.951, 4.413, 11.993], [3.162, 5.539, 11.511], [2.484, 5.634, 14.195], [7.654, 7.783, 10.703], [9.252, 4.658, 5.91], [2.946, 2.609, 7.681], [0.332, 9.541, 6.249], [4.438, 9.135, 11.744], [2.288, 4.052, 8.009], [7.985, 3.82, 6.442], [8.599, 2.178, 9.396], [7.956, 2.926, 10.636], [4.647, 9.438, 7.481], [2.779, 10.158, 9.506], [0.233, 6.815, 6.227], [1.908, 10.267, 8.199], [6.268, 4.406, 8.685], [8.918, 1.454, 7.999], [4.84, 5.424, 6.078], [9.456, 4.028, 14.978], [10.433, 8.205, 8.476], [2.475, 7.706, 12.831], [6.66, 3.796, 10.128], [7.622, 9.087, 7.756], [9.228, 7.33, 10.56], [4.16, 0.255, 6.628], [5.475, 5.844, 8.652], [10.36, 3.264, 12.233], [4.175, 7.852, 7.234], [10.364, 5.351, 6.866], [8.543, 8.26, 6.703], [1.026, 4.237, 7.008], [3.303, 6.231, 12.986], [5.995, 8.914, 13.883], [4.233, 2.712, 5.484], [7.592, 1.838, 11.759], [5.255, 3.833, 6.099], [4.992, 9.041, 18.658], [6.048, -0.049, 24.366], [8.884, 0.081, 19.027], [6.051, 3.45, 24.376], [0.796, -0.051, 24.367], [2.792, 3.727, 17.652], [2.092, 8.691, 23.998], [1.21, 8.758, 16.347], [6.345, 5.335, 20.32], [8.818, 1.698, 22.607], [-0.336, -0.067, 20.722], [2.529, 6.086, 19.68], [7.415, 0.08, 20.51], [8.489, 6.95, 24.419], [6.096, 5.197, 22.415], [6.389, 1.838, 20.283], [2.195, -0.115, 20.732], [6.092, 8.7, 22.409], [0.923, 5.203, 20.265], [2.565, 8.691, 18.997], [7.469, 6.91, 20.507], [4.857, -0.11, 20.807], [6.097, 1.707, 22.413], [5.151, 8.128, 15.929], [9.064, 3.487, 18.897], [0.844, 5.195, 22.415], [2.094, 1.694, 24.0], [6.048, 6.952, 24.368], [6.396, 8.59, 20.309], [-0.326, 3.4, 20.766], [7.344, 8.697, 23.993], [3.564, 8.693, 22.607], [9.93, -0.052, 22.893], [7.345, 1.696, 23.997], [4.947, 3.407, 20.793], [7.345, 5.197, 24.0], [2.093, 5.192, 24.002], [9.93, 6.947, 22.894], [3.238, 6.944, 24.425], [1.787, 9.572, 14.621], [3.242, 3.443, 24.427], [10.153, 9.534, 14.546], [4.678, 6.945, 22.897], [4.935, 6.992, 20.618], [3.567, 5.195, 22.614], [3.832, 7.038, 18.544], [0.796, 6.944, 24.37], [9.933, 3.448, 22.897], [-0.322, 1.74, 18.838], [6.628, 5.426, 13.251], [8.489, -0.055, 24.418], [8.816, 8.699, 22.601], [1.873, 0.961, 14.929], [3.237, -0.061, 24.42], [0.847, 1.704, 22.414], [6.05, 3.526, 12.998], [4.943, 4.757, 18.733], [4.87, 1.594, 18.922], [2.141, 4.794, 15.916], [4.684, 3.447, 22.901], [6.43, 0.008, 16.602], [1.022, 1.678, 20.314], [5.938, 6.854, 17.956], [3.569, 1.697, 22.613], [0.843, 8.695, 22.411], [8.492, 3.446, 24.421], [4.678, -0.055, 22.895], [0.01, 6.99, 20.728], [0.851, 8.734, 20.17], [0.8, 3.447, 24.375], [7.682, 4.858, 18.051], [8.817, 5.197, 22.611], [2.821, 3.115, 15.122], [4.857, 6.374, 13.265], [10.062, 3.036, 13.803], [9.838, 9.148, 16.292], [9.028, 0.256, 16.854], [7.513, 3.588, 20.338], [6.14, 5.057, 17.07], [5.598, 0.706, 12.667], [2.488, 1.366, 18.827], [8.802, 3.056, 16.204], [3.646, 3.185, 19.102], [8.196, 8.087, 16.199], [3.593, -0.133, 19.397], [0.174, 4.794, 15.706], [7.598, 8.938, 18.677], [3.239, 6.206, 16.911], [8.395, 4.946, 14.178], [2.479, 2.071, 14.373], [6.594, 8.666, 17.026], [-0.253, 9.106, 18.531], [2.227, 3.387, 20.375], [6.034, 3.059, 16.666], [-0.046, 4.821, 18.614], [4.936, 8.797, 14.749], [7.197, 1.665, 14.471], [7.309, 1.759, 16.349]]}, "run_times": ["melt and quench of 2 cells with the learned potential PET-MAD, 64 runs (170 atoms): 2,084 to 5,626 s each on 4 vCPUs (AMD EPYC, Intel Xeon).", "r²SCAN relaxation, 126 runs (170 atoms): 123 to 1,141 s each on 16 vCPUs (AMD EPYC, Intel Xeon).", "HSE06 single point, 4 runs (170 atoms): 560 to 1,243 s each on 16 vCPUs (Intel Xeon)."]}